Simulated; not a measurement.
{"series": "Competing phases: rutile TiO₂ with n times 1 Mg for Ti and 1 interstitial Mg, in the lowest arrangement found, stress-free", "what_changes": "the share", "about": "These values are gathered from the members' own records, and the series may have further members that aren't given here. A pair of members is compared in the methods that have both. The methods disagree on it if two put it in opposite orders, each by more than any stated margin, and it's otherwise too close to tell if one is within that margin. Signs are counted likewise. A percentage is null where the mean size is within the margin. Agreement between methods doesn't show that they're right.", "quantities": [{"quantity": "the anatase phase's energy over the rutile one's, in meV per formula unit", "methods_and_checks": [{"for": ["n = 0"], "about": "DFT in VASP at 0 K, in small ordered cells, from structures that the learned potential PET-MAD proposed. Each functional has its own relaxations, but for HSE06, which is on the r²SCAN+rVV10 structures. Of the checks against measurements that bear on such cells, r²SCAN+rVV10 passed none and missed 1, as the members' records say. Every method here puts undoped anatase, brookite and α-PbO₂-type TiO₂ below rutile, though all three are measured to lie above it."}, {"for": ["n = 1 in 16 formula units, Ti₁₅Mg₂O₃₂", "n = 1 in 8 formula units, Ti₇Mg₂O₁₆"], "about": "DFT in VASP at 0 K, in small ordered cells, from structures that the learned potential PET-MAD proposed. Each functional has its own relaxations, but for HSE06, which is on the r²SCAN+rVV10 structures. Of the checks against measurements that bear on such cells, r²SCAN+rVV10 passed none and missed 1, as the members' records say. A doped cell is one arrangement in one shape of cell, either of which can decide the sign of a change. Every method here puts undoped anatase, brookite and α-PbO₂-type TiO₂ below rutile, though all three are measured to lie above it."}], "members": [{"member": "n = 0", "r²SCAN+rVV10": -4.3, "PBEsol": -62.8, "LDA": -34.6, "HSE06": -91.3}, {"member": "n = 1 in 16 formula units, Ti₁₅Mg₂O₃₂", "r²SCAN+rVV10": 6.9, "PBEsol": -41.5, "LDA": -23.6, "HSE06": -67.7}, {"member": "n = 1 in 8 formula units, Ti₇Mg₂O₁₆", "note": "The rutile cell ends in another form in PBEsol than in r²SCAN+rVV10 and the LDA, so their values are for different structures, in which some distances differ by about 1.0 Å or more, even at one volume. The functionals end in different forms of the rutile cell, whose framework's bonds number 48 in r²SCAN+rVV10, 44 in PBEsol and 48 in the LDA. HSE06's energy for the rutile cell isn't for the form that r²SCAN+rVV10 kept, but for another of that functional's relaxed forms, which HSE06 puts 40 meV per formula unit lower.", "r²SCAN+rVV10": -19.2, "PBEsol": -42.1, "LDA": -46.3, "HSE06": -44.9}], "agreement": {"margin": 1.5, "all methods": {"on_each_member's_sign": {"agree": 2, "disagree": 1}, "on_each_pair's_order": {"agree": 1, "disagree": 2}}, "PBEsol against r²SCAN+rVV10": {"on_each_member's_sign": {"agree": 2, "disagree": 1}, "on_each_pair's_order": {"agree": 1, "disagree": 1, "too_close_to_tell": 1}, "mean_difference": -43.3, "mean_absolute_difference_as_percent_of_the_mean_size": 427.0, "mean_absolute_difference_in_changes_between_members_as_percent_of_their_mean_size": 136.4}, "LDA against r²SCAN+rVV10": {"on_each_member's_sign": {"agree": 2, "disagree": 1}, "on_each_pair's_order": {"agree": 3, "disagree": 0}, "mean_difference": -29.3, "mean_absolute_difference_as_percent_of_the_mean_size": 289.1, "mean_absolute_difference_in_changes_between_members_as_percent_of_their_mean_size": 13.0}, "HSE06 against r²SCAN+rVV10": {"on_each_member's_sign": {"agree": 2, "disagree": 1}, "on_each_pair's_order": {"agree": 1, "disagree": 2}, "mean_difference": -62.4, "mean_absolute_difference_as_percent_of_the_mean_size": 616.1, "mean_absolute_difference_in_changes_between_members_as_percent_of_their_mean_size": 234.9}}}]}